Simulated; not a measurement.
{"formula": "RbLiZnH4", "space_group": "P2_1/m", "property": "relaxed structure and formation energy", "method": {"name": "r²SCAN", "program": "dft", "known_error": "On compounds other than oxides and halides in our tests, it missed measured formation enthalpies by 0.06 eV per atom and volumes by 1.6% on average. Its competing phases and elements may have used any of our builds. Put on one zero, their energies agreed within 0.13 meV per atom in nine of ten, but about one magnetic run in fifty ended in another state."}, "notes": ["A learned potential took the relaxation's first steps, and DFT finished it. No distortion of lower symmetry was looked for, except any that an order of spins or orbitals brings, so the crystal may be unstable against one.", "The hull is built from a list of measured and predicted phases of these elements, in the same method. Most of those were relaxed by a learned potential and then loosely by DFT, which in a few left the potential's cell as it was.", "The formation energy leaves out zero-point energy, which matters with so much hydrogen.", "A label such as H1 counts that element's sites, in the structure's order.", "The formation energy is relative to bcc Rb, bcc Li, hcp Zn and H₂ molecules.", "Our list of phases has no other structure of this formula, so none was compared.", "The gap in r²SCAN is typically 20 to 30% too narrow, by our tests."], "values": {"formation_energy_eV_per_atom": -0.287, "energy_above_hull_meV_per_atom": 17, "cohesive_energy_eV_per_atom": 2.16, "band_gap_eV": 4.68, "gap_is_direct": false, "least_direct_gap_eV": 4.76, "density_g_per_cm3": 2.7, "volume_Å3_per_atom": 14.2, "magnetic_order": "none", "dimensions_of_bonding": 3, "is_polar": false, "nearest_neighbours_Å": {"Zn–H": 1.61, "Li–H": 1.82, "Rb–H": 2.8}, "neighbours": {"Rb": "9 H at 2.80 to 3.30 Å", "Li": "5 H (1 at 1.82, 2 at 2.07 and 2 at 2.17 Å) [distorted LiH₅ square pyramid]", "Zn": "4 H (2 at 1.61 and 2 at 1.67 Å) [ZnH₄ tetrahedron, angles 103 to 116°]", "H1": "1 Zn at 1.61 Å, 1 Li at 1.82 Å and 1 Rb at 2.80 Å", "H2": "1 Zn at 1.61 Å and 4 Rb (2 at 2.92, 1 at 2.97 and 1 at 3.06 Å)", "H3": "1 Zn at 1.67 Å, 2 Li at 2.07 and 2.17 Å and 2 Rb at 2.99 and 3.30 Å"}, "shortest_distances_of_other_pairs_Å": {"Li–Zn": 2.57, "Li–Li": 3.18, "Rb–Zn": 3.46, "Rb–Li": 3.51, "Rb–Rb": 3.84}, "lowest_mixture_of_other_formulas": [{"formula": "Li2ZnH4", "space_group": "Pnma", "share_of_atoms": 0.5, "formation_energy_eV_per_atom": -0.282, "structure_is_by_analogy": true}, {"formula": "Rb2ZnH4", "space_group": "Pnma", "share_of_atoms": 0.5, "formation_energy_eV_per_atom": -0.325, "structure_is_from": "the Materials Project"}], "energy_above_that_mixture_meV_per_atom": 17}, "structure": {"cell": {"a": 4.838, "b": 5.635, "c": 7.549, "beta": 105.06}, "sites": [["Rb", "2e", 0.2327, 0.25, 0.1339], ["Li", "2e", 0.8488, 0.25, 0.5022], ["Zn", "2e", 0.371, 0.25, 0.6974], ["H", "2e", 0.4779, 0.25, 0.5128], ["H", "2e", 0.6208, 0.25, 0.8866], ["H", "4f", 0.1524, 0.0186, 0.6849]], "relaxed_in": "r²SCAN", "before_relaxation": {"source": "a calculated one from the Alexandria database", "space_group": "P2_1/m", "cell": {"a": 4.841, "b": 5.621, "c": 7.573, "beta": 104.65}, "sites": [["Rb", "2e", 0.2338, 0.25, 0.1354], ["Li", "2e", 0.8489, 0.25, 0.5012], ["Zn", "2e", 0.3693, 0.25, 0.6958], ["H", "2e", 0.4759, 0.25, 0.5088], ["H", "2e", 0.6197, 0.25, 0.886], ["H", "4f", 0.1466, 0.0163, 0.6831]]}}, "notes_on_the_results": {"notes": ["Through its 5 H, Li shares edges with 2 Li and 1 Zn, and corners with 3 Zn. Through its 4 H, Zn shares an edge with 1 Li, and corners with 3 Li. That count leaves out Rb.", "No moments survive from a start with parallel spins.", "The band gap is indirect, from the zone-boundary point k = (0, 0, 0.5) to a point near k = (0.27, 0.01, −0.05). The least direct gap lies at a point near k = (0.27, 0.05, −0.05). Here k is in the reciprocal axes of the conventional cell."]}, "run_times": {"relaxation_and_ground_state": ["The learned potential PET-MAD, first guess at the structure, which DFT may not use (14 atoms): 10 s on 4 vCPUs (AMD EPYC).", "r²SCAN single point, 2 runs (14 atoms): 20 s (200 k-points) and 24 s (54 k-points, spin-polarised) on 4 vCPUs (Intel Xeon).", "r²SCAN relaxation (14 atoms, 54 k-points, 7 steps): 13 s on 16 vCPUs (Intel Xeon).", "r²SCAN single point with band energies, 2 runs (14 atoms, 54 k-points): 7 s (bands at 66 k-points) and 15 s (bands at 122 k-points) on 16 vCPUs (Intel Xeon).", "r²SCAN single point with band energies (14 atoms, 54 k-points, bands at 50 k-points): 21 s on 4 vCPUs (Intel Xeon).", "Together these used 14 vCPU-minutes."]}}